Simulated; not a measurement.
{"formula": "Ba2CeTcO6", "space_group": "Fm-3m", "property": "magnetic ground state among collinear orders", "method": {"name": "r²SCAN", "program": "dft", "known_error": "On insulators without a U in our tests, it told rightly whether a magnet has a net moment or is an antiferromagnet in 124 of 135, missed measured ordered moments by 0.4 μB on average, and gave an order to 9 of 22 that really have none. Its competing phases and elements may have used any of our builds. Put on one zero, their energies agreed within 0.13 meV per atom in nine of ten, but about one magnetic run in fifty ended in another state."}, "notes": ["The moments are spins alone, and a site's is that within a sphere whose radius is about 0.4 of its atom's shortest bond. That holds only a third to three quarters of a 4d or 5d ion's spin."], "caution": "Some of these results are doubtful; see the notes after them.", "values": {"magnetic_order": "antiferromagnetic", "kind_of_order_is_decided_in_this_method": true, "net_moment_μB_per_formula_unit": 0.0, "site_moments_μB": {"Ce": [0.05, -0.05], "Tc": [1.62, -1.62], "O": [0.05, -0.05]}, "list_of_orders": [{"order": "the ground state's order (spins opposed in 2/3 of the Tc–Tc pairs at 5.99 Å)", "energy_meV_per_magnetic_atom": -41}, {"order": "spins opposed in half of the Tc–Tc pairs at 5.99 Å", "energy_meV_per_magnetic_atom": -30}, {"order": "parallel spins", "energy_meV_per_magnetic_atom": 0}, {"order": "no moments", "energy_meV_per_magnetic_atom": 1095}]}, "structure": {"cell": {"a": 8.473}, "sites": [["Ba", "8c", 0.25, 0.25, 0.25], ["Ce", "4a", 0, 0, 0], ["Tc", "4b", 0.5, 0.5, 0.5], ["O", "24e", 0.2628, 0, 0]], "relaxed_in": "r²SCAN", "starting_structure": "a calculated one from the Alexandria database"}, "ground_state": {"method": "r²SCAN", "program": "dft", "energy_above_hull_meV_per_atom": 0}, "notes_on_the_results": {"notes": ["By their coarse meshes of k-points, the list's energies can be several meV off.", "Spins are opposed in 2/3 of the Tc–Tc pairs at 5.99 Å and in none at 8.47 Å. The spins form alternating (100) layers, 4.2 Å apart.", "This is the lowest state found from four collinear starts. The list's distances and energies, per Tc, are from rougher runs with fewer k-points, on the structure relaxed from parallel spins. With the full k-points, and relaxed only where that promised a gain, this state lies 41 meV per Tc below parallel spins. Relaxing this order promised next to no gain, so its structure is the one to which the parallel start relaxed. In the list, the state at +1095 is a metal.", "Without a U, the gap in r²SCAN of a compound with moments on an open d shell can be several times too narrow."]}}